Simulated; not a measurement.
{"formula": "ErCu3Fe4O12", "space_group": "Im-3", "property": "surface energy and band edges", "of": {"face": "(1 0 0)", "termination": "half a plane of Fe, with 2 O at 0.42 Å beneath it as cut"}, "method": {"name": "r²SCAN+U (U = 2.5 eV on Fe) on a slab, with HSE06 for the band edges that are marked so", "program": "our DFT code", "known_error": "Magnets with a gap are untested, and on ten faces of other crystals ionisation energies were on average 0.8 eV too low in r²SCAN and 0.4 eV off in HSE06, and up to 1.7 and 1.1 too low. No slab in those tests had a U."}, "notes": ["The slab was started in the crystal's magnetic order, and no other was tried at the face.", "The band edges are the crystal's own, and leave out the face's states in the gap.", "The moments are sizes, for each element's outermost atoms, however deep those lie. Each is within a sphere whose radius is about 0.4 of its atom's shortest bond, so a change in that bond at the face changes the value by that alone.", "The cut leaves half of one plane on each side, and a face that ends in a whole plane can have very different values.", "The cut breaks 22.2 Fe–O (1.99 Å) and 7.4 Er–O (2.56 Å) bonds per nm², for the two new faces together.", "With a U, the d or f electrons at a face may have several states, and no other was sought.", "The band edges leave out the 4f levels of Er, which may really lie in the gap and set the ionisation energy or the affinity.", "The slab is bare and stoichiometric. A learned potential (PET-OMat) chose its cut and starting positions, from which r²SCAN+U relaxed it, with its middle held. A reconstruction may have been missed.", "The remaining notes are on the crystal's structure and ground state.", "The measured crystal that matches it was made under high pressure, and may be only metastable at normal pressure.", "Er is calculated as trivalent, with its 4f electrons held in the core, so their moment and levels are left out. Its PAW file is pslibrary's, regenerated with an added f projector that was set by agreement with VASP.", "r²SCAN binds monovalent Cu in oxides too weakly against divalent Cu and the metal, by about 0.1 eV for each Cu atom in our test against measurement. So it makes Cu₂O unstable against CuO and Cu, though the real one is stable.", "In our tests on oxides, the gap in r²SCAN with a U missed measured ones by 0.5 eV on average, and was about as often too wide as too narrow.", "r²SCAN+U can choose the wrong magnetic order, or give one to a crystal that really has none."], "caution": "Some of these results are doubtful; see the notes after them.", "values": {"surface_energy_J_per_m2": 1.82, "ionisation_energy_eV": 6.58, "electron_affinity_eV": 5.63, "ionisation_energy_hse06_eV": 7.37, "electron_affinity_hse06_eV": 5.34, "gap_at_face_eV": 0.46, "filled_surface_states_above_valence_top_eV": 0.5, "tensile_surface_stress_averaged_over_directions_N_per_m": 0.0, "outer_atoms_move_out_from_slab_middle_A": {"Fe": {"least": -0.64, "greatest": -0.25}}, "moment_within_spheres_of_topmost_atoms_μB": {"Fe": 3.66}, "their_moment_within_spheres_in_the_crystal_μB": {"Fe": 3.9}}, "structure": {"cell": {"a": 7.353}, "sites": [["Er", "2a", 0, 0, 0], ["Cu", "6b", 0, 0.5, 0.5], ["Fe", "8c", 0.25, 0.25, 0.25], ["O", "24g", 0, 0.1643, 0.3075]], "relaxed_in": "r²SCAN+U (U = 2.5 eV on Fe)", "starting_structure": "a measured one from the Crystallography Open Database", "slab": {"atoms": 120, "thickness_A": 22.1, "surface_cell": {"a": 7.35, "b": 7.35, "gamma": 90.0}}}, "ground_state": {"method": "r²SCAN+U", "program": "our DFT code", "energy_above_hull_meV_per_atom": 33, "magnetic_order_without_4f_moments": "antiferromagnetic"}, "notes_on_the_results": {"notes": ["Relaxing forms new Cu–O bonds of 1.80 Å.", "It moves O atoms by up to 2.4 Å, so the values are of a face that has rearranged, and may no longer end as it was cut.", "The surface stress isn't converged with thickness: a thinner slab gives -0.2 N/m.", "Another cut of this face, which the learned potential puts about as low or lower, wasn't calculated to the end or failed a check."]}, "run_times": {"this_property": ["The learned potential PET-OMat, first guess at the structure, which DFT may not use (40 atoms): 11 s on 4 vCPUs (AMD EPYC).", "The learned potential PET-OMat, screening and relaxations of candidate slabs, 5 runs: from 11 s (at most 96 atoms) to 2.9 min (at most 196 atoms, 2 faces) on 16 vCPUs (Intel Xeon), summing to 10 min.", "Our DFT code, r²SCAN+U single point, 17 runs (spin-polarised): from 50 s (80 atoms, 9 k-points, cell with vacuum) to 20 min (120 atoms, 64 k-points, cell with vacuum) on 16 vCPUs, summing to 1.7 h.", "Our DFT code, r²SCAN+U single point, 3 runs (40 atoms, spin-polarised): from 48 s (36 k-points) to 70 s (32 k-points) on 4 vCPUs (Intel Xeon), summing to 2.9 min.", "Our DFT code, r²SCAN+U single point, 3 runs (spin-polarised, cell with vacuum): from 14 min (240 atoms, 9 k-points) to 62 min (240 atoms, 30 k-points) on 32 vCPUs, summing to 93 min.", "Our DFT code, r²SCAN+U relaxation in a fixed cell, 7 runs (spin-polarised, cell with vacuum): from 3.7 min (80 atoms, 9 k-points, 7 steps) to 18 min (160 atoms, 4 k-points, 16 steps) on 16 vCPUs, summing to 60 min.", "Our DFT code, r²SCAN+U relaxation in a fixed cell, 3 runs (spin-polarised, cell with vacuum): from 13 min (160 atoms, 12 k-points, 6 steps) to 45 min (240 atoms, 12 k-points, 7 steps) on 32 vCPUs, summing to 72 min.", "Our DFT code, r²SCAN+U single point with band energies, 2 runs (120 atoms, spin-polarised, cell with vacuum): 5.5 min (16 k-points, bands at 20 k-points) and 16 min (48 k-points, bands at 14 k-points) on 16 vCPUs (AMD EPYC).", "Our DFT code, r²SCAN+U single point with band energies (40 atoms, 3×3×3 k-mesh, bands at 1 k-point, spin-polarised): 22 s on 4 vCPUs (Intel Xeon).", "Our DFT code, r²SCAN+U single point with band energies, 2 runs (240 atoms, bands at 14 k-points, spin-polarised, cell with vacuum): 15 min (9 k-points) and 72 min (30 k-points) on 32 vCPUs.", "Our DFT code, HSE06 single point with band energies (40 atoms, 3×3×3 k-mesh, bands at 2 k-points, spin-polarised): 3.8 min on 32 vCPUs (AMD EPYC).", "Our DFT code, HSE06 single point, with its SCF unconverged, 2 runs (80 atoms, spin-polarised, cell with vacuum): 15 min (6 k-points) and 36 min (9 k-points) on 32 vCPUs.", "Our DFT code, HSE06 single point, 2 runs (80 atoms, spin-polarised, cell with vacuum): 3.2 h (6 k-points) and 5.9 h (9 k-points) on 32 vCPUs (Intel Xeon).", "Together these used 507 vCPU-hours.", "These runs were for 5 cuts of its faces together."]}}